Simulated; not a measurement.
{"formula": "Co3O4", "space_group": "Fd-3m", "property": "the electronic and static permittivities, Born charges and optical vibrations at Γ", "method": {"name": "the dielectric response, starting from the crystal as relaxed in PBE0", "program": "our DFT code", "run_in": "PBE0", "as_run": ["Our DFT code calculated the response to a field and the vibrations at Γ by perturbation theory in PBE0, for the relaxed crystal, in its magnetic order and averaged over that order's domains. The force constants come from a coarser k-mesh than usual, on which soft polar vibrations come out too soft."], "by_quantity": ["birefringence: PBE0, of the electrons alone, at long wavelengths; in size", "refractive index: PBE0, of the electrons alone, at long wavelengths"], "in_general": "Perturbation theory gives the electronic permittivity and, except in most magnets, the Born charges. Where it can't take the ground state's functional, another stands in. Harmonic vibrations give the ions' part. Against measurements, r²SCAN's electronic permittivity was typically 5% off (HSE06's 2%), at worst 31% high or 66% low, and the top frequency 3%. Across 120 crystals, r²SCAN's static permittivity was typically 4% off below 20, and 21% above. Our DFT code gives the electrons' response and force constants. A repeat uses VASP. Our own scripts take slopes where runs give only forces or Berry phases, impose symmetry and sum rules, find the modes, and apply Gonze and Lee's formulas."}, "caution": "Some of these results are doubtful; see the notes after them.", "values": {"electronic_permittivity": 5.76, "static_permittivity": 9.0, "refractive_index": 2.401, "birefringence": 0, "lowest_optical_vibration_at_Γ_in_cm⁻¹": 206, "highest_vibration_at_Γ_without_the_longitudinal_shift_in_cm⁻¹": 742, "highest_vibration_at_Γ_with_the_longitudinal_shift_in_cm⁻¹": 747}, "structure": {"origin_choice": 2, "cell": {"a": 8.054}, "sites": [["Co", "8a", 0.125, 0.125, 0.125], ["Co", "16d", 0.5, 0.5, 0.5], ["O", "32e", 0.2645, 0.2645, 0.2645]], "relaxed_in": "PBE0", "starting_structure": "a measured one from the Crystallography Open Database"}, "notes_on_the_results": {"notes": ["Our DFT code calculated the response to a field and the vibrations at Γ by perturbation theory in PBE0, for the relaxed crystal, in its magnetic order and averaged over that order's domains. The force constants come from a coarser k-mesh than usual, on which soft polar vibrations come out too soft.", "Electronic permittivity ε∞, with the ions held: 5.76. Well below the gap and above the vibrations, the mean gives a refractive index of 2.401.", "Born charges in e, as means over directions: Co1 +2.34, Co2 +2.59 (principal values +1.95, +1.95 and +3.88), O −1.88.", "Static permittivity, with the ions free and the cell held: 8.98. Of the 3.22 that the ions add to the mean, 1.80 comes from the vibration at 575 cm⁻¹ (kinetic energy 72% O and 28% Co), 0.63 from that at 228 cm⁻¹ (89% Co and 11% O) and 0.55 from that at 686 cm⁻¹ (83% O and 17% Co). The polar vibrations' mean frequency, weighted by what each adds and taken over inverse squares, is 400 cm⁻¹.", "Optical vibrations at Γ, without the longitudinal shift, in cm⁻¹: 206 (×3), 228* (×3), 254 (×3), 380 (×2), 409* (×3), 486 (×3), 493, 522 (×2), 540 (×2), 541 (×3), 558 (×3), 575* (×3), 654 (×3), 686* (×3), 713, 742. Those marked * are infrared-active. The lowest one's kinetic energy is 93% Co, and the highest one's 100% O. With the field that a long polar wave brings, the highest frequency in any direction is 747 cm⁻¹, and that vibration's kinetic energy is 76% O and 24% Co."]}, "run_times": {"this_calculation": ["Our DFT code, PBE0 DFPT Γ-point phonons with their ground state (28 atoms, 16 k-points, spin-polarised): 2.1 h on 32 vCPUs (Intel Xeon).", "Our DFT code, PBE0 single point (28 atoms, 32 k-points, spin-polarised): 4.2 min on 16 vCPUs (AMD EPYC).", "Our DFT code, PBE0 DFPT permittivity and Born charges with their ground state (28 atoms, 32 k-points, spin-polarised): 8.8 min on 32 vCPUs (AMD EPYC).", "Together these used 73 vCPU-hours."]}}